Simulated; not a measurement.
{"formula": "IrSn2", "space_group": "Fm-3m", "property": "vacancy", "of": {"defect": "Sn vacancy", "charge": 0}, "method": {"name": "r²SCAN supercell, relaxed in a fixed cell", "program": "dft", "known_error": "In 25 pure metals the vacancy's energy was 0.3 eV from the measured one on average and up to 1.1 eV off; no alloy or metallic compound was checked, and of magnetic compounds only two oxides, whose O vacancies were 0.3 and 0.9 eV too high."}, "notes": ["It is in a supercell of 48 atoms that repeats every 11.0 Å.", "In the compound the chemical potential of Sn is at most its element's, and wherever it is lower, the vacancy costs less by as much.", "The values leave out spin–orbit coupling."], "caution": "The crystal's structure or ground state is in some doubt; see the notes after the results.", "structure": {"cell": {"a": 6.367}, "sites": [["Ir", "4a", 0, 0, 0], ["Sn", "8c", 0.25, 0.25, 0.25]], "relaxed_in": "r²SCAN", "starting_structure": "a measured one from the Crystallography Open Database"}, "values": {"formation_energy_with_its_atom_put_in_its_element_eV": 1.87, "the_same_with_no_atom_moved_eV": 2.27, "element_as": "grey Sn (space group Fd-3m)", "change_of_net_moment_muB": 0.0}, "ground_state": {"method": "r²SCAN", "program": "dft", "energy_above_hull_meV_per_atom": 0, "magnetic_order": "none"}, "notes_on_the_results": {"notes": ["Relaxing moves the nearest atoms: 4 Ir by 0.14 Å outwards on average; 6 Sn by 0.15 Å inwards on average.", "A learned potential (PET-OMat) gave DFT its first guess, and found no other low minimum by pushing the atoms around this vacancy.", "The remaining notes are on the crystal's structure and ground state.", "Learned potentials relaxed some other structures of this formula and put them higher, and DFT didn't calculate them, so one may still be lower."]}, "run_times": {"this_property": ["The learned potential PET-OMat, relaxations of a supercell with a vacancy (47 atoms, 1 defect position): 20 s on 16 vCPUs (AMD EPYC).", "r²SCAN relaxation in a fixed cell, 2 runs (3×3×3 k-mesh, 3 steps): 61 s (47 atoms) and 2.3 min (48 atoms) on 16 vCPUs (AMD EPYC).", "r²SCAN single point, 3 runs (47 atoms): from 51 s to 2.8 min (both of those: 3×3×3 k-mesh, spin-polarised) on 16 vCPUs, summing to 5.5 min.", "r²SCAN single point, 3 runs: from 2 s (3 atoms, 432 k-points) to 54 s (47 atoms, 3×3×3 k-mesh) on 4 vCPUs, summing to 62 s.", "Together these used 2.5 vCPU-hours.", "Its runs, timed or not, include those on the perfect crystal, but not any shared ones behind its element's energy."]}}